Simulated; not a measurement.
{"material": "A free film of polar orthorhombic (Pca2₁) ZrO2 with (111) faces, 5 layers of cations thick, at its crystal's own lattice, with 1 × (Cl⁻ added on the polarisation's positive face and H⁺ added on its negative one) in the cell", "series": ["A free film of polar orthorhombic (Pca2₁) ZrO2 with (111) faces, 5 layers of cations thick, at its crystal's own lattice. What changes is what cancels the polarisation's bound charge.", "A free film of a compound in the phase polar orthorhombic (Pca2₁) with (111) faces, 5 layers of cations thick, at its crystal's own lattice, with 1 × (Cl⁻ added on the polarisation's positive face and H⁺ added on its negative one) in the cell. What changes is the compound."], "method": "Plane-wave PAW DFT in VASP 6.6.1, with static nuclei and a 600 eV cutoff, on a neutral periodic film of Zr20O40HCl with 14 Å of vacuum and a dipole correction. It was cut from the crystal's r²SCAN+rVV10 structure (indexed on a cell of 5.273, 5.062 and 5.085 Å at 90.0°, 90.0° and 90.0°), with a face of 7.175 × 7.310 Å at 60.8°. Energies are on a 1×2 k-mesh that is shifted off Γ. Levels are on a 2×2 one with Γ, which can miss a band's edge, and so are HSE06's energies, as differences from r²SCAN+rVV10's. One-shot HSE06 is HSE06's energy and levels on r²SCAN+rVV10's orbitals, without self-consistency. There is no vibrational energy, substrate or electrode. The learned potential PET-MAD, with an electrostatic term of ours, relaxed 738 arrangements of a face on 1 cut of the crystal, with the inside held, and then 48 whole films. With its steps, r²SCAN+rVV10 relaxed 3 structures, and this is the lowest that keeps the phase. The others ended +0.03 and +0.19 eV from it. No larger cell was searched, and no other phase unless the film fell into it. Every atom was free, with no symmetry. The other functionals' values are single points on that structure and on its crystal's. By our own marks, a film keeps its phase if at most a twentieth of its middle layers' bonds break, as few are new, and as vectors they lie within 0.35 Å of the crystal's on average. A bond that moves by over 1.2 Å counts as broken.", "known_errors": ["We have no measured energy for this sort of ending.", "The crystals' ionisation energies in HSE06, one-shot or self-consistent, against 9 from photoemission on oxides and GaN: 7% off on average (our mark is 10%), and 3 are too large in size; the changes between them are 71% off (mark 50%), and 24 of 27 go the right way. This missed our marks.", "A search with twice the effort, from another seed, found a lower form, by over 0.02 J/m², in 3 of 34 films with an ending or moved ions that keep their phase. The largest gain was 0.09 J/m², or 8% of their mean surface energy.", "The records give the forms so found, but a film with no such start may have missed as much.", "With hydrogen on the faces, the levels depend on which of several nearly tied arrangements is lowest. In 33 of our first 94 watered films with several forms, those within 0.1 eV of each other differed by over 0.5 eV in the vacuum's step, and by up to 1.9 eV, or 30% of an ionisation energy.", "In PBEsol, Quantum ESPRESSO's energies for each area differ from VASP's by 1.1% on average, in 82 of our bare films.", "On average over the 319 of our bare ZrO2 films that had both, one-shot HSE06 differs from self-consistent HSE06 by 0.2% in the energy for each area, +0.05 eV (+0.6%) in the ionisation energy and +0.12 eV (+2.4%) in the gap."], "thickness_at_the_crystal's_density_nm": 1.48, "r²SCAN+rVV10_phase": "Of the 53 bonds that its middle has as cut, it has broken 0, and it has made 0 new. As vectors they lie 0.03 Å from the crystal's. The coordination there is 6.8. So it keeps its phase.", "energies": {"about": "The film's energy over that of its crystal and the gases, for the area of its two faces, so it's their mean. The cell takes up 1 HCl, as free molecules at 0 K.", "surface_energy_J_per_m2": {"r²SCAN+rVV10": 1.098, "r²SCAN": 0.903, "PBEsol": 0.87, "LDA": 1.039, "one-shot HSE06": 0.845, "spread_as_percent_of_the_main_value": 23}, "the_compound's_usual_phase": "monoclinic (P2₁/c)", "the_film's_energy_over_that_phase's_crystal_and_the_gases_meV_per_cation": {"r²SCAN+rVV10": 348.4, "r²SCAN": 307.8, "PBEsol": 300.8, "LDA": 337.0, "one-shot HSE06": 303.8}, "its_own_crystal's_part_of_that_meV_per_cation": {"r²SCAN+rVV10": 34.8, "r²SCAN": 50.0, "PBEsol": 52.3, "LDA": 40.1, "one-shot HSE06": 62.4}, "energy_of_the_change_from_the_bare_film_eV": {"for": "each pair of charges", "r²SCAN+rVV10": -2.803, "r²SCAN": -2.546, "PBEsol": -2.406, "LDA": -2.824, "one-shot HSE06": -2.285, "methods_agree_on_the_sign": "yes"}}, "r²SCAN+rVV10_stress": {"about": "The film's stress beyond its crystal's, as the mean of its two faces. It's positive where a face would shrink, and x is along the cell's first axis.", "surface_stress_N_per_m": {"xx": 4.54, "yy": 2.5, "xy": -0.05}}, "r²SCAN+rVV10_polarisation": {"the_crystal's_bound_charge_by_formal_charges": "0.91 e on each face of the cell (32 μC/cm²), positive on the bottom", "opposite_charge_of_the_moved_ions_e": 1, "cations'_mean_shift_against_the_anions_along_x_y_and_the_normal_A": {"in_the_crystal": [0.205, -0.115, -0.169], "in_the_film's_middle": [0.206, -0.123, -0.182]}, "about_that_shift": "The film's is the crystal's, plus the mean change in each middle cation's offset from the centre of the 8 anions that are its nearest in the unstrained crystal. ", "that_shift_in_the_middle_along_the_crystal's_as_percent_of_it": 104}, "levels_eV": {"the_top's_vacuum_over_the_bottom's": {"r²SCAN+rVV10": -1.27, "r²SCAN": -1.28, "PBEsol": -1.21, "LDA": -1.2}, "about_the_edges": "Against the vacuum beside each face. The film's own edges are its last filled and first empty levels, wherever in the film they lie. The crystal's edges are those of the bulk, placed by the mean potential at the middle layers' cations, so they leave out surface states and confinement.", "the_film's_own_edges": {"r²SCAN+rVV10": {"top": {"ionisation_energy": 6.0, "electron_affinity": 2.08}, "bottom": {"ionisation_energy": 7.28, "electron_affinity": 3.36}, "gap": 3.92}, "one-shot HSE06": {"top": {"ionisation_energy": 6.71, "electron_affinity": 1.63}, "bottom": {"ionisation_energy": 7.99, "electron_affinity": 2.9}, "gap": 5.09}}, "the_crystal's_edges": {"r²SCAN+rVV10": {"top": {"ionisation_energy": 6.47, "electron_affinity": 2.09}, "bottom": {"ionisation_energy": 7.75, "electron_affinity": 3.36}, "gap": 4.39}, "one-shot HSE06": {"top": {"ionisation_energy": 7.21, "electron_affinity": 1.61}, "bottom": {"ionisation_energy": 8.49, "electron_affinity": 2.89}, "gap": 5.6}}, "change_in_the_crystal's_ionisation_energy_from_the_bare_film_as_the_faces'_mean": {"r²SCAN+rVV10": -0.33, "one-shot HSE06": -0.34, "methods_agree_on_the_sign": "yes"}}, "r²SCAN+rVV10_structure": {"about": "Coordinations are Hoppe's effective ones, with their weighted bond lengths. An anion's charge is Bader's, with its hydrogens'. A face's anions are those down to 1.2 Å under its outer layer of cations.", "space_group_within_0.05_A": "P1", "its_cut_leaves_two_like_faces": false, "the_crystal": {"coordination": 6.8, "bond_A": 2.148, "bader_charge_e": 2.68, "anions": ["4 O on 3 cations at 2.12 Å, -1.33 e", "4 O on 4 cations at 2.19 Å, -1.35 e"]}, "layers_of_cations_from_the_top": {"coordination": [5.8, 6.7, 6.8, 6.7, 6.0], "bond_A": [2.125, 2.147, 2.149, 2.148, 2.167], "bader_charge_e": [2.65, 2.68, 2.68, 2.68, 2.64]}, "spacings_between_them_A": [2.954, 2.969, 2.96, 2.968], "their_changes_from_the_crystal's_percent": [-0.4, 0.1, -0.2, 0.1], "each_face's_anions_and_any_foreign_ones_inside": {"top": ["1 O on 2 cations at 2.01 Å, -1.28 e", "4 O on 3 cations at 2.16 Å, -1.34 e", "2 O on 4 cations at 2.19 Å, -1.34 e", "1 OH on 2 cations at 2.22 Å, -0.71 e"], "bottom": ["1 Cl on 2 cations at 2.70 Å, -0.70 e", "1 O on 2 cations at 2.01 Å, -1.26 e", "4 O on 3 cations at 2.18 Å, -1.32 e", "2 O on 4 cations at 2.19 Å, -1.35 e"]}, "cell_A": [[7.175, 0.0, 0.0], [3.572, 6.378, 0.0], [0.0, 0.0, 29.9]], "fractional_positions": {"H": "0.2875 0.3028 0.7656", "O": "0.2410 0.2575 0.7399; 0.7315 0.9623 0.7270; 0.3022 0.8598 0.7192; 0.7861 0.3350 0.7184; 0.1381 0.6357 0.7040; 0.6631 0.6836 0.6770; 0.1258 0.1848 0.6659; 0.5038 0.2682 0.6647; 0.9268 0.9503 0.6385; 0.3935 0.6455 0.6275; 0.9808 0.5442 0.6236; 0.4676 0.9918 0.6201; 0.7968 0.3365 0.6025; 0.3236 0.3603 0.5780; 0.7885 0.8628 0.5677; 0.1717 0.9493 0.5649; 0.5802 0.6341 0.5382; 0.0451 0.3402 0.5293; 0.6422 0.2268 0.5252; 0.1282 0.6767 0.5206; 0.4552 0.0207 0.5041; 0.9850 0.0434 0.4791; 0.4475 0.5413 0.4676; 0.8239 0.6391 0.4654; 0.2371 0.3154 0.4393; 0.6999 0.0296 0.4316; 0.3072 0.9083 0.4262; 0.7882 0.3617 0.4211; 0.1138 0.7046 0.4073; 0.6461 0.7281 0.3780; 0.1055 0.2246 0.3686; 0.4811 0.3239 0.3653; 0.8760 0.0006 0.3441; 0.3403 0.7297 0.3343; 0.9735 0.5887 0.3266; 0.4425 0.0456 0.3223; 0.7570 0.4075 0.3029; 0.3074 0.3945 0.2762; 0.0634 0.0528 0.2722; 0.7710 0.8986 0.2703", "Zr": "0.9729 0.9983 0.7022; 0.9792 0.4718 0.6944; 0.4671 0.0143 0.6940; 0.4664 0.5445 0.6925; 0.6579 0.6756 0.6009; 0.6422 0.1659 0.5998; 0.1382 0.2121 0.5955; 0.1248 0.7042 0.5916; 0.3189 0.3547 0.5025; 0.3074 0.8439 0.4987; 0.7958 0.8992 0.4968; 0.7852 0.3866 0.4927; 0.9775 0.0375 0.4039; 0.9667 0.5304 0.4000; 0.4540 0.5831 0.3967; 0.4472 0.0713 0.3940; 0.6431 0.7300 0.3048; 0.1179 0.2673 0.3010; 0.6277 0.2051 0.3002; 0.1075 0.7694 0.2916", "Cl": "0.4491 0.7091 0.2344"}}, "run_times": ["a crystal's r²SCAN+rVV10 relaxation in VASP, with steps from PET-MAD, 2 runs (12 atoms): 274 to 1,361 s each on 16 vCPUs (AMD EPYC).", "a search of the faces with the learned potential PET-MAD, 5 runs (60 to 62 atoms): 288 to 628 s each on 16 vCPUs (AMD EPYC, Intel Xeon).", "a film's r²SCAN+rVV10 relaxation in VASP, with steps from PET-MAD, 6 runs (60 to 62 atoms): 636 to 2,165 s each on 16 vCPUs (AMD EPYC, Intel Xeon).", "relaxations with the learned potential PET-MAD, 2 runs (60 to 62 atoms): 62 to 103 s each on 8 vCPUs (AMD EPYC, Intel Xeon).", "a film's single points in VASP, in r²SCAN+rVV10, r²SCAN, PBEsol and the LDA, with Bader's charges by critic2, 2 runs (60 to 62 atoms): 1,506 to 2,123 s each on 16 vCPUs (AMD EPYC, Intel Xeon).", "a film's one-shot HSE06 single point in VASP, after one in r²SCAN+rVV10, 2 runs (60 to 62 atoms): 1,203 to 1,482 s each on 16 vCPUs (AMD EPYC, Intel Xeon).", "a crystal's single points in VASP, in r²SCAN+rVV10, r²SCAN, PBEsol and the LDA, with Bader's charges by critic2 (12 atoms): 209 s on 8 vCPUs (Intel Xeon).", "a crystal's one-shot HSE06 single point in VASP, after one in r²SCAN+rVV10, 3 runs (12 atoms): 171 to 297 s each on 8 vCPUs (AMD EPYC).", "a crystal's single points in VASP, in r²SCAN+rVV10, r²SCAN, PBEsol and the LDA, with Bader's charges by critic2, 2 runs (12 atoms): 179 to 240 s each on 16 vCPUs (AMD EPYC).", "a molecule's r²SCAN+rVV10 relaxation in VASP, and its single points in the other functionals (2 atoms): 239 s on 16 vCPUs (AMD EPYC)."]}